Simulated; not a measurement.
{"formula": "Hf3IrAl3Ge2", "space_group": "P-62m", "property": "electric field gradients and quadrupole couplings", "method": {"name": "r²SCAN", "program": "dft", "known_error": "These runs use the DFT code's usual PAW data, as the ground state did."}, "notes": ["The gradients are for atoms at rest. Vzz is the tensor's principal value of largest size. A coupling is the size of eQVzz/h, for the isotope's tabulated quadrupole moment Q (Stone, IAEA, INDC(NDS)-0833, 2021).", "Spin–orbit coupling is left out, which can move the gradients at and beside Hf and Ir. In our tests it moved some heavy elements' by next to nothing, and Bi's in Bi₂Se₃ by over half.", "The gradients are those of the magnetic state, whose order, uneven filling of the orbitals or slight distortion can give a site a gradient or an asymmetry that the structure's symmetry forbids. Where it makes a site's atoms differ, the largest is given. An NQR line leaves out the hyperfine field of that order, which would split it."], "caution": "Some of these results are doubtful; see the notes after them.", "values": {"sites": {"Hf": {"Vzz_1e21_V_per_m2": -10.8, "asymmetry": 0.86, "isotope": "177Hf", "quadrupole_coupling_size_MHz": 880, "highest_NQR_line_MHz": 174}, "Ir": {"Vzz_1e21_V_per_m2": -3.44, "asymmetry": 0.0, "Vzz_axis": "along c", "isotope": "191Ir", "quadrupole_coupling_size_MHz": 67.9, "highest_NQR_line_MHz": 33.9}, "Al": {"Vzz_1e21_V_per_m2": -2.46, "asymmetry": 0.36, "isotope": "27Al", "quadrupole_coupling_size_MHz": 8.71, "highest_NQR_line_MHz": 2.55}, "Ge": {"Vzz_1e21_V_per_m2": -5.53, "asymmetry": 0.0, "isotope": "73Ge", "quadrupole_coupling_size_MHz": 26.2, "highest_NQR_line_MHz": 4.37}}}, "structure": {"cell": {"a": 6.674, "c": 3.972}, "sites": [["Hf", "3f", 0.4115, 0, 0], ["Ir", "1a", 0, 0, 0], ["Al", "3g", 0.7611, 0, 0.5], ["Ge", "2d", "1/3", "2/3", 0.5]], "relaxed_in": "r²SCAN", "starting_structure": "a calculated one from the Alexandria database"}, "ground_state": {"method": "r²SCAN", "program": "dft", "energy_above_hull_meV_per_atom": 79, "magnetic_order": "ferromagnetic"}, "notes_on_the_results": {"notes": ["By Löwdin's projections in the DFT code, Ir's d orbitals hold 8.12 electrons, and dxy + dx²−y² − (dxz + dyz)/2 − dz² is −0.04, with z along the axis of Vzz. These counts move charge from anions to cations, so they compare only between sites with like neighbours, and to about 0.03 electron. A positive imbalance makes Vzz more positive, but uneven p orbitals, which aren't counted, often outweigh it.", "The gradient at Ir is less sure than the known error says.", "At Hf, Al and Ge, a coarser mesh of k-points may change the gradient by up to a quarter, or by 0.04 × 10²¹ V/m² where it is small.", "Where the asymmetry is near 1, Vzz's sign and axis say little.", "The remaining notes are on the crystal's structure and ground state.", "DFT often gives a metal weak moments that the real one lacks, so this one's may not be real.", "We don't give the band gap with spin–orbit coupling, which is in doubt."]}, "run_times": {"this_property": ["r²SCAN single point with electric field gradients (9 atoms, 3,024 k-points, spin-polarised): 2.5 min on 16 vCPUs (Intel Xeon).", "r²SCAN single point with electric field gradients on a coarser k-mesh as a check (9 atoms, 1,600 k-points, spin-polarised): 5.7 min on 4 vCPUs (Intel Xeon).", "r²SCAN single point (9 atoms, 832 k-points, spin-polarised): 1.9 min on 4 vCPUs (AMD EPYC).", "Together these used 71 vCPU-minutes."]}}